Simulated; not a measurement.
{"formula": "SrGaWO5", "space_group": "C2/c", "property": "orbital make-up of the electronic states", "method": {"name": "r²SCAN+U (U = 3 eV on W), with Löwdin's projections of the states", "program": "our DFT code", "known_error": "In our tests on eleven compounds of Cr to Ni, VASP's U, which acts on other orbitals than our DFT code's, gave the d states 1 to 9 points more of the valence edge, in one made the lowest empty state another band's, and moved the d states' centre up by up to 0.4 eV and the anion's p down by up to 0.6 in the five where those were compared, while another choice of orbitals often changes a share by 10 to 60% of itself."}, "notes": ["Our DFT code projects the states on free atoms' orbitals, made orthogonal by Löwdin's method, and our own script averages over energy, so counts and shares are approximate.", "A shell's centre is the mean energy of the middle 80% of its filled states, over all its element's atoms, and its marks are the means around their 10% and 90% points. Its count includes its share of the bonds, so a formally empty shell has one too.", "What a shell has below the lowest energy that is counted, as in the 2s bands of N, O and F, is left out, so its count can be short.", "Energies are from the valence-band top, and states are counted down to −12 eV, or −17 for Ga 4s. A shell may have gaps between its marks, so its centre is a mean and needn't be a level. Weight in a distant band can pull a mark far out, and the centre too.", "The U lowers the filled states of the shell that it acts on and raises the empty ones, so these figures depend on its size.", "The shares of the highest filled and the lowest empty state are means over any states that are degenerate with them. Those within 0.3 eV can differ, since a flatter band nearby can outweigh that state.", "The rest of the states lies in shells that aren't named, such as most elements' outer s, or in no orbital, as between the atoms. Most metals' empty p shells aren't projected on, so their neighbours' counts and shares take in part of that weight.", "The empty d shell of Sr is projected on for the shares, and not for the counts.", "The d shell of Sr is wide enough to take in part of the neighbours' states, so its weight in the filled states can be too high.", "These states are calculated without spin–orbit coupling, which would split W 5d.", "The remaining notes are on the crystal's structure and ground state.", "The gap in r²SCAN+U may be too narrow, but a U on Mo or W can also open a gap in a crystal that is really a metal.", "The magnetic orders were compared without spin–orbit coupling, which is strong on W, and can change which is lowest.", "r²SCAN+U can choose the wrong magnetic order, or give one to a crystal that really has none.", "A U can give moments to a compound with one d electron that really has none, as it does the metal SrVO₃, and VO₂, whose ions really pair."], "caution": "The crystal's structure or ground state is in some doubt; see the notes after the results.", "values": {"filled_shells": {"Ga 4s": {"electrons_per_atom": 0.5, "centre_eV": -7.91, "lower_mark_eV": -8.7, "upper_mark_eV": -4.9}, "Ga 4p": {"electrons_per_atom": 0.8, "centre_eV": -5.68, "lower_mark_eV": -7.0, "upper_mark_eV": -3.7}, "W 5d": {"electrons_per_atom": 3.2, "centre_eV": -5.31, "lower_mark_eV": -7.7, "upper_mark_eV": -0.3}, "O 2p": {"electrons_per_atom": 5.0, "centre_eV": -4.47, "lower_mark_eV": -7.0, "upper_mark_eV": -2.9}}, "shares_within_0.3_eV_of_the_valence_band_top_percent": {"W 5d": 55, "O 2p": 37, "Ga 4s": 2, "Ga 4p": 1, "Sr 4d": 1, "the rest": 3}, "shares_within_0.3_eV_of_the_conduction_band_bottom_percent": {"W 5d": 68, "O 2p": 21, "Ga 4p": 4, "Sr 4d": 2, "Ga 4s": 1, "the rest": 4}, "shares_of_the_highest_filled_state_percent": {"W 5d": 53, "O 2p": 39, "Ga 4s": 2, "Ga 4p": 1, "Sr 4d": 1, "the rest": 3}, "shares_of_the_lowest_empty_state_percent": {"W 5d": 67, "O 2p": 16, "Ga 4p": 6, "Ga 4s": 4, "Sr 4d": 1, "the rest": 7}}, "structure": {"cell": {"a": 6.904, "b": 9.228, "c": 7.52, "beta": 114.71}, "sites": [["Sr", "4e", 0, 0.3258, 0.25], ["Ga", "4e", 0, 0.6898, 0.25], ["W", "4a", 0, 0, 0], ["O", "4e", 0, 0.0573, 0.25], ["O", "8f", 0.0937, 0.2046, 0.5949], ["O", "8f", 0.2046, 0.4408, 0.9053]], "relaxed_in": "r²SCAN+U (U = 3 eV on W)", "starting_structure": "a calculated one from the Alexandria database"}, "ground_state": {"method": "r²SCAN+U", "program": "our DFT code", "energy_above_hull_meV_per_atom": 64, "magnetic_order": "antiferromagnetic"}, "notes_on_the_results": {"notes": ["The remaining notes are on the crystal's structure and ground state.", "The lowest calculated mixture of competing phases rests on the fitted energy of W, with which that metal's compounds are usually off by 0.1 eV for each of its atoms, and seldom by over 0.3. Alloys and other metal-rich compounds of W are left out in r²SCAN+U, and one of them might lower the mixture.", "The electrons with a U may settle in several states, and this is the lowest that a search found in this cell."]}, "run_times": {"this_property": ["Our DFT code, r²SCAN+U single point with density of states, 2 runs (32 atoms, 48 k-points, 432-point k-mesh for the density of states, spin-polarised): 3.9 to 5.9 min each on 16 vCPUs (AMD EPYC).", "Of these, the runs added for the analysis of the shells (methods run: r²SCAN+U) used 63 vCPU-minutes.", "Of these, the runs added for the analysis of the band edges (methods run: r²SCAN+U) used 95 vCPU-minutes.", "A calculation may also rest on runs that weren't added for it."]}}